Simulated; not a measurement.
{"formula": "Fe4NiPd2Pt2", "space_group": "C2/m", "property": "electric field gradients and quadrupole couplings", "method": {"name": "r²SCAN", "program": "our DFT code", "known_error": "These runs use our DFT code's usual PAW data, as the ground state did."}, "notes": ["The gradients are for atoms at rest. Vzz is the tensor's principal value of largest size. A coupling is the size of eQVzz/h, for the isotope's tabulated quadrupole moment Q (Stone, IAEA, INDC(NDS)-0833, 2021). A site's number counts its element's sites in the structure's order.", "Spin–orbit coupling is left out, which can move the gradients at and beside Pt. In our tests it moved some heavy elements' by next to nothing, and Bi's in Bi₂Se₃ by over half.", "We haven't compared a gradient at Pt with measurement, so the known error doesn't cover it.", "The gradients are those of the magnetic state, whose order, uneven filling of the orbitals or slight distortion can give a site a gradient or an asymmetry that the structure's symmetry forbids. Where it makes a site's atoms differ, the largest is given. An NQR line leaves out the hyperfine field of that order, which would split it.", "The remaining notes are on the crystal's structure and ground state.", "r²SCAN puts the magnetic metals Cr, Fe and Co too low in energy beside many of their compounds, so one that has been made can seem unstable, most of all where that element is among its competing phases.", "r²SCAN can give a metal moments that are too large, or that the real one lacks, and can choose the wrong order."], "structure": {"cell": {"a": 11.538, "b": 3.6, "c": 6.17, "beta": 108.66}, "sites": [["Fe", "4i", 0.2221, 0, 0.3309], ["Fe", "4i", 0.4461, 0, 0.679], ["Ni", "2a", 0, 0, 0], ["Pd", "4i", 0.3386, 0, 0.9899], ["Pt", "4i", 0.1106, 0, 0.6558]], "relaxed_in": "r²SCAN", "starting_structure": "a calculated one from the Alexandria database"}, "values": {"sites": {"Fe1": {"Vzz_1e21_V_per_m2": 2.42, "asymmetry": 0.77}, "Fe2": {"Vzz_1e21_V_per_m2": 2.69, "asymmetry": 0.33}, "Ni": {"Vzz_1e21_V_per_m2": 1.29, "asymmetry": 0.46, "isotope": "61Ni", "quadrupole_coupling_size_MHz": 5.07, "highest_NQR_line_MHz": 2.63}, "Pd": {"Vzz_1e21_V_per_m2": -2.01, "asymmetry": 0.59, "isotope": "105Pd", "quadrupole_coupling_size_MHz": 32.0, "highest_NQR_line_MHz": 9.07}, "Pt": {"Vzz_1e21_V_per_m2": -5.67, "asymmetry": 0.79, "Vzz_axis": "along its bonds to Pd and Pt"}}}, "ground_state": {"method": "r²SCAN", "program": "our DFT code", "energy_above_hull_meV_per_atom": 65, "magnetic_order": "ferromagnetic"}, "notes_on_the_results": {"notes": ["By Löwdin's projections in our DFT code, Pt's d orbitals hold 9.08 electrons, and dxy + dx²−y² − (dxz + dyz)/2 − dz² is +0.05, with z along the axis of Vzz. These counts move charge from anions to cations, so they compare only between sites with like neighbours, and to about 0.03 electron. A positive imbalance makes Vzz more positive, but uneven p orbitals, which aren't counted, often outweigh it.", "The gradient at Pd and Pt is what is left of large parts that cancel. In our repeats of gradients over 0.3 × 10²¹ V/m² that passed our other checks, our DFT code's and VASP's sizes differed by over a quarter at 3 of 36 sites of Pd.", "The gradient at Ni is less sure than the known error says. In our repeats of gradients over 0.3 × 10²¹ V/m² that passed our other checks, our DFT code's and VASP's sizes differed by over a quarter at 17 of 48 sites of Ni, against 4% of the sites of most other elements.", "At Fe1, Fe2, Ni and Pd, a coarser mesh of k-points may change the gradient by up to a quarter, or by 0.04 × 10²¹ V/m² where it is small."]}, "run_times": {"this_property": ["Our DFT code, r²SCAN single point with electric field gradients (9 atoms, 3,456 k-points, spin-polarised): 8.4 min on 16 vCPUs (Intel Xeon).", "Our DFT code, r²SCAN single point with electric field gradients on a coarser k-mesh as a check (9 atoms, 1,620 k-points, spin-polarised): 3.2 min on 16 vCPUs (Intel Xeon).", "Our DFT code, r²SCAN single point (9 atoms, 784 k-points, spin-polarised): 93 s on 16 vCPUs (Intel Xeon).", "Together these used 3.5 vCPU-hours."]}}